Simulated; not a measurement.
{"formula": "CuFe2O4", "space_group": "Imma", "property": "relaxed structure and ground state", "method": {"name": "HSEsol", "program": "dft", "in_general": "The crystal is relaxed with density functional theory in a plane-wave PAW code, using HSEsol, a hybrid of PBEsol with a quarter of exact exchange at short range, with spin. DFT starts from a learned potential's guess (PET-MAD or PET-OMat) where that lies near the starting structure, and from the starting structure too where the guess goes far. A few collinear magnetic orders are tried wherever a moment survives, and the relaxation keeps the starting symmetry unless such an order lowers it. All this is at 0 K, for perfectly ordered crystals, without zero-point energy, spin–orbit coupling, a Hubbard U or long-range dispersion forces. Here r²SCAN relaxes each crystal first and searches its magnetic orders. HSEsol then relaxes it again on a coarser k-mesh, and its energy is corrected to the usual mesh by the change that r²SCAN shows between the two. In HSE06, where we tested it, that leaves an error of about 2 meV per atom in an insulator, and up to 20 in a metal. Where both functionals give a crystal no moments and a gap of over 0.15 eV, and r²SCAN shows that the coarser mesh displaces its structure, that is corrected in the same way.", "caveats": ["HSEsol keeps HSE06's screening length, which HSE06's authors chose partly by its agreement with 13 solids' measured band gaps, and this crystal may have been among them.", "CuFe₂O₄ is a mostly inverse spinel, cubic when quenched and tetragonal when cooled slowly, with Cu and Fe mixed on the octahedral sites. This is an ordered model of the wholly inverse one, in Imma."]}, "values": {"volume_Å3_per_atom": 10.26, "density_g_per_cm3": 5.53, "formation_energy_eV_per_atom": -1.478, "band_gap_eV": 2.47, "least_direct_gap_eV": 2.52, "magnetic_order": "ferrimagnetic", "net_spin_moment_μB_per_formula_unit": 1.0, "largest_atomic_spin_moment_μB": 3.96}, "structure": {"cell": {"a": 5.756, "b": 5.711, "c": 8.737}, "sites": [["Cu", "4a", 0, 0, 0], ["Fe", "4c", 0.25, 0.25, 0.25], ["Fe", "4e", 0, 0.25, 0.6098], ["O", "8h", 0, 0.0137, 0.2666], ["O", "8i", 0.2314, 0.25, 0.0151]], "relaxed_in": "HSEsol", "starting_structure": "a guess, made by putting its elements into the structure of NiFe2O4 from the Materials Project", "before_relaxation": {"space_group": "Imma", "cell": {"a": 5.936, "b": 5.939, "c": 8.341}, "sites": [["Cu", "4a", 0, 0, 0], ["Fe", "4c", 0.25, 0.25, 0.25], ["Fe", "4e", 0, 0.25, 0.6225], ["O", "8h", 0, 0.0135, 0.2477], ["O", "8i", 0.2404, 0.25, 0.0084]]}}, "notes_on_the_results": {"notes": ["Relaxed CuFe₂O₄: space group Imma, 14 atoms in the primitive cell, 10.26 Å³ per atom, 5.53 g/cm³", "Neighbours: Cu has 6 O (4 at 1.96 and 2 at 2.33 Å) [CuO₆ octahedron, uneven bonds, angles 85 to 95°]. Fe1 has 6 O (4 at 1.98 and 2 at 2.06 Å) [FeO₆ octahedron, angles 86 to 94°]. Fe2 has 4 O (2 at 1.85 and 2 at 1.89 Å) [FeO₄ tetrahedron]. O1 has 3 Fe (1 at 1.85 and 2 at 1.98 Å) and 1 Cu at 2.33 Å. O2 has 2 Fe at 1.89 and 2.06 Å and 2 Cu at 1.96 Å. The shortest Cu–Cu distance is 2.86 Å, Fe–Fe 2.88 Å and Cu–Fe 2.98 Å.", "Formation energy: −1.478 eV per atom, from fcc Cu (space group Fm-3m), ferromagnetic bcc Fe (space group Im-3m) and O₂ molecules.", "Magnetism: ferrimagnetic, with a net moment of 1.00 μB per formula unit (μ₀M = 0.162 T). Spins are parallel out to 2.98 Å, and opposed in all of the Cu–Fe2 pairs at 3.35 Å and in all of the Fe1–Fe2 pairs at 3.42 Å. The moments within atomic spheres, whose radii are about 0.4 of each atom's shortest bond and so grow with it, are Cu 0.71, Fe1 3.96, Fe2 −3.73, O1 0.05, O2 0.07 μB. r²SCAN searched the magnetic orders from 29 collinear starts, and its best with opposed spins was then relaxed in HSEsol, as were parallel spins. In HSEsol it lies 155 meV per Cu or Fe atom below them. In r²SCAN itself, the best order with opposed spins lies 213 meV per Cu or Fe atom below parallel spins.", "r²SCAN had relaxed the crystal to 10.46 Å³ per atom.", "Band gap (HSEsol): 2.47 eV, from the top of the valence bands at Γ in the majority spin to the bottom of the conduction bands at Γ in the other. The least direct gap within one spin is 2.52 eV, at Γ. On this structure r²SCAN's gap is 0.53 eV, from a point near k = (0.36, 0, 0) to Γ, and its least direct gap within one spin is 0.58 eV. Here k is in the reciprocal axes of the conventional cell."]}, "run_times": {"this_calculation": ["The learned potential PET-OMat, first guess at the structure, which DFT may not use (14 atoms): 7 s on 4 vCPUs (AMD EPYC).", "r²SCAN single point, 23 runs: from 4 s (14 atoms, 72 k-points, light settings) to 54 s (14 atoms, 72 k-points, spin-polarised, light settings) on 4 vCPUs, summing to 5.7 min.", "r²SCAN single point, 15 runs (spin-polarised): from 6 s (14 atoms, 300 k-points) to 34 s (28 atoms, 54 k-points, light settings) on 16 vCPUs, summing to 3.4 min.", "r²SCAN relaxation (14 atoms, 5×5×5 k-mesh, spin-polarised, 7 steps): 47 s on 16 vCPUs (AMD EPYC).", "r²SCAN single point (14 atoms, 72 k-points, spin-polarised, light settings): 10 s on 4 vCPUs (AMD EPYC).", "r²SCAN relaxation (14 atoms, 5×5×5 k-mesh, spin-polarised, 6 steps): 10 s on 16 vCPUs (Intel Xeon).", "HSEsol single point, 3 runs (14 atoms, 48 k-points, spin-polarised): 87 s to 1.8 min each on 16 vCPUs, summing to 4.8 min.", "PBEsol+U single point, 4 runs (14 atoms, 16 k-points, spin-polarised): 4 to 5 s each on 4 vCPUs (AMD EPYC), summing to 17 s.", "PBEsol+U search for the lowest filling of the orbitals, 2 runs (14 atoms, 16 k-points, spin-polarised, light settings): 6 to 12 s each on 4 vCPUs (Intel Xeon).", "HSEsol single point, with its SCF unconverged, 2 runs (14 atoms, 48 k-points, spin-polarised): 31 to 56 s each on 16 vCPUs (AMD EPYC).", "HSEsol relaxation, 2 runs (14 atoms, 48 k-points, spin-polarised): 4.6 min (6 steps) and 4.7 min (5 steps) on 16 vCPUs (Intel Xeon).", "r²SCAN single point with band energies, 3 runs (14 atoms, 300 k-points, spin-polarised): from 11 s (bands at 155 k-points) to 15 s (bands at 11 k-points) on 16 vCPUs, summing to 39 s.", "HSEsol single point with band energies (14 atoms, 48 k-points, bands at 2 k-points, spin-polarised): 1.9 min on 16 vCPUs (Intel Xeon).", "Together these used 6.4 vCPU-hours."]}}